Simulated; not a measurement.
{"formula": "ScMgRu4Ga2", "space_group": "P4/mmm", "property": "relaxed structure and formation energy", "method": {"name": "r²SCAN", "program": "dft", "known_error": "On alloys and other crystals with few anions or none in our tests, it missed measured formation enthalpies by 0.05 eV per atom and volumes by 1.5% on average. Its competing phases and elements may have used any of our builds. Put on one zero, their energies agreed within 0.13 meV per atom in nine of ten, but about one magnetic run in fifty ended in another state."}, "notes": ["A learned potential took the relaxation's first steps, and DFT finished it. No distortion of lower symmetry was looked for, except any that an order of spins or orbitals brings, so the crystal may be unstable against one.", "The hull is built from a list of measured and predicted phases of these elements, in the same method. Most of those were relaxed by a learned potential and then loosely by DFT, which in a few left the potential's cell as it was.", "In our tests the cohesive energies of 22 transition metals missed by 0.4 eV per atom on average, and a compound carries its elements' errors in proportion.", "The states at the Fermi level are averaged over about 0.1 eV.", "A label such as Ga1 counts that element's sites, in the structure's order.", "Our list of phases has no other structure of this formula, so none was compared.", "The calculation leaves out spin–orbit coupling, which is strong on Ru, and can change or remove the moments, and with them the order and any gap."], "caution": "Some of these results are doubtful; see the notes after them.", "values": {"formation_energy_eV_per_atom": -0.278, "energy_above_hull_meV_per_atom": 117, "cohesive_energy_eV_per_atom": 4.85, "band_gap_eV": 0.0, "states_at_fermi_level_per_eV_per_atom": 0.97, "unenhanced_sommerfeld_coefficient_mJ_per_K2_per_mol_of_atoms": 2.28, "density_g_per_cm3": 8.79, "volume_Å3_per_atom": 14.48, "magnetic_order": "ferromagnetic", "kind_of_order_is_decided_in_this_method": false, "net_moment_μB_per_formula_unit": 1.82, "dimensions_of_bonding": 3, "is_polar": false, "nearest_neighbours_Å": {"Mg–Ru": 2.63, "Ru–Ga": 2.63, "Sc–Ru": 2.69}, "neighbours": {"Sc": "8 Ru at 2.69 Å and 6 Ga (2 at 3.05 and 4 at 3.08 Å)", "Mg": "8 Ru at 2.63 Å and 6 Ga (2 at 3.05 and 4 at 3.08 Å)", "Ru": "2 Mg at 2.63 Å, 4 Ga (2 at 2.63 and 2 at 2.69 Å), 2 Sc at 2.69 Å and 6 Ru (1 at 2.94, 4 at 3.08 and 1 at 3.16 Å)", "Ga1": "8 Ru at 2.63 Å, 2 Sc at 3.05 Å and 4 Mg at 3.08 Å", "Ga2": "8 Ru at 2.69 Å, 2 Mg at 3.05 Å and 4 Sc at 3.08 Å"}, "lowest_mixture_of_other_formulas": [{"formula": "ScRu3Ga2", "space_group": "P-3m1", "share_of_atoms": 0.75, "formation_energy_eV_per_atom": -0.488, "structure_is_by_analogy": true}, {"formula": "Mg3Ru2", "space_group": "P4_132", "share_of_atoms": 0.208, "formation_energy_eV_per_atom": -0.138, "structure_is_from": "the Materials Project"}, {"formula": "Ru", "share_of_atoms": 0.042}], "energy_above_that_mixture_meV_per_atom": 117}, "structure": {"cell": {"a": 4.359, "c": 6.098}, "sites": [["Sc", "1a", 0, 0, 0], ["Mg", "1d", 0.5, 0.5, 0.5], ["Ru", "4i", 0, 0.5, 0.2588], ["Ga", "1b", 0, 0, 0.5], ["Ga", "1c", 0.5, 0.5, 0]], "relaxed_in": "r²SCAN", "before_relaxation": {"source": "a calculated one from the Open Quantum Materials Database", "space_group": "P4/mmm", "cell": {"a": 4.376, "c": 6.169}, "sites": [["Sc", "1a", 0, 0, 0], ["Mg", "1d", 0.5, 0.5, 0.5], ["Ru", "4i", 0, 0.5, 0.2565], ["Ga", "1b", 0, 0, 0.5], ["Ga", "1c", 0.5, 0.5, 0]]}}, "notes_on_the_results": {"notes": ["The formation energy is relative to hcp Sc (ferromagnetic in r²SCAN, unlike the real metal; the moments lower that metal by about 40 meV per Sc atom), hcp Mg, hcp Ru and α-Ga.", "The magnetic order is undecided, since the lowest states are too close to rank with confidence. DFT often gives a metal weak moments that the real one lacks, so this one's may not be real."]}, "run_times": {"relaxation_and_ground_state": ["The learned potential PET-MAD, first guess at the structure, which DFT may not use (8 atoms): 17 s on 4 vCPUs (Intel Xeon).", "r²SCAN single point, 10 runs: from 11 s (8 atoms, 72 k-points, spin-polarised) to 63 s (16 atoms, 196 k-points, spin-polarised, light settings) on 4 vCPUs (Intel Xeon), summing to 5.1 min.", "r²SCAN single point, 2 runs (16 atoms, spin-polarised): 8 s (200 k-points, light settings) and 14 s (384 k-points) on 16 vCPUs (AMD EPYC).", "r²SCAN relaxation, 3 runs: from 7 s (8 atoms, 768 k-points, 6 steps) to 56 s (16 atoms, 384 k-points, spin-polarised, 5 steps) on 16 vCPUs, summing to 91 s.", "r²SCAN single point, 4 runs (spin-polarised, light settings): from 91 s (16 atoms, 196 k-points) to 2.5 min (8 atoms, 392 k-points) on 4 vCPUs (Intel Xeon), summing to 8.0 min.", "r²SCAN single point, 3 runs (16 atoms, 200 k-points, spin-polarised, light settings): 32 to 37 s each on 16 vCPUs (AMD EPYC), summing to 1.7 min.", "r²SCAN single point with band energies (8 atoms, 768 k-points, bands at 186 k-points, spin-polarised): 9 s on 16 vCPUs (AMD EPYC).", "Together these used 1.9 vCPU-hours."]}}